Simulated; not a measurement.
{"film": "Ir", "face": "Ir(111)", "precursor": "IrH(CO)4", "co_reactants": ["O3"], "about": "A calculated cycle of thermal atomic layer deposition (ALD), in growth on one face of the film itself, so it says nothing of nucleation on another material. Its values are calculated, and use a measurement only where they say so. The precursor and the process may never have been tried, and volatility wasn't calculated. * marks an adsorbed species, (g) a gas and (s) a solid. Formulas show which atoms are joined, and no multiple bonds.", "caveat": "In rev-vdW-DF2's tests of this slab with Cl, CO and an adatom, a finer k-mesh than the energies' moved an energy of adsorption by up to 0.02 eV (1.0%), a wider cell (where the site was the same) by 0.05 eV (2.3%), and more held layers by 0.06 eV (2.9%), where the percentages are of those energies' mean size.", "series": ["Thermal ALD on Ir(111) with O3, in which the metal's precursor changes", "Thermal ALD on Ir(111) from IrH(CO)4, in which the co-reactant changes", "Thermal ALD from IrH(CO)4 and O3, in which the film or its face changes"], "conditions": "IrH(CO)4 at 10 Pa for 2 s, then O3 at 100 Pa for 10 s, each followed by 5 s in vacuum.", "method": {"slab": "The slab was cut from the crystal at rev-vdW-DF2's lattice (a = 3.859 Å), and is 11.1 Å thick, with its lowest 67% of atoms held.", "dft": "Plane-wave PAW DFT in our DFT code. Each adsorbed fragment and each step was calculated alone on a slab about 11 to 14 Å wide. Learned potentials proposed poses and paths, and rev-vdW-DF2 gave the structures and the adsorbates' harmonic vibrations. r²SCAN+rVV10, optB88-vdW and RPBE are single points on those. optB88-vdW is close kin to rev-vdW-DF2, so their agreement shows little. RPBE has no dispersion, and can leave a molecule unbound on those structures, which acts as a false barrier to its landing, so its kinetics means little for bulky precursors.", "network": "The steps were listed by rule: the loss of each ligand, the scissions of small fragments, chosen transfers of H and of ligands, and the ways to volatile products. A step outside that list may be faster. A metal complex or silane that any of our cycles doses is taken only in the pose in which it lands, even where a step makes it on the face. Some have a form that is lower by 0.2 to about 2 eV, so such a step can be far too slow. No step here joins C* to C2*, which can matter. ", "rates": "Harmonic transition-state theory, on the adsorbates' own modes less a saddle's lowest, with those under 50 cm⁻¹ raised to that, and ideal gases with their full entropy. There's no tunnelling, and equivalent paths count once. Diffusion and a molecule's landing in its adsorbed state are assumed to have no barrier. An atom joins or leaves a solid, with no barrier, as a bare adatom. On a flat face a lone one usually lies well above the solid, so the last ligand may leave more easily at a real step or island. A metal atom can also do so with one of the face's O, as at a kink, and in a further run with one halogen. Either can give etching, which may or may not be real. Where DFT's layers of a compound film's own elements, or of Al or Zn, gather into islands, atoms also pass straight between those and the solids, which can speed etching as well as growth, though a step's values are a lone adatom's. Other atoms first have to leave theirs.", "simulation": "Our own mean-field rate equations, with 15 sites a nm² and nothing fitted to measurements, ran from the clean face for up to 100 cycles. Residues can go on building up for thousands, so even a growth that isn't marked as still changing may later fall, or stop. By-products never return, one with a metal, Si or B but no C or H leaves no faster than its vapour pressure in that functional allows (where it isn't also a reactant, and the calculated solids and 100 Pa of O2 can make it up; RPBE's is often many powers of ten above the others', and can give false etching), and the face keeps its structure. In a cycle, residues stay on top and block the face, and a solid that their chemical potentials favour is only noted. The precursor was also run by itself, on the steps that all its cycles on this face share, and once more with its metal's carbides, nitrides, oxides and phosphides free to grow and one atomic layer of the film within reach. Any carbon of its own can also become graphite, with no barrier, in a third such run, and in no other. In those three its own O, and its N except on a nitride, are crowded as its other fragments are. No other solid has a surface of its own, so the model can miss the growth of an oxide that ends a real window. The cycles ended sooner only where they repeated exactly, or were very slow to integrate. Any others are marked as still changing if their deposit varied by over 5% plus 0.005 atoms a nm² in the last 30, unless they swing. A swing's mean can depend on the time steps. Bare foreign adatoms that are under 1e-20 a site name no solid, unless the face also holds islands of them, or bare carbon chains.", "crowding": "A fragment's binding weakens as in DFT's layers of it, or of one with the same two or more atoms other than H, and steeply beyond the densest, which a small cell can make too sharp for a large ligand. Any other, and NH3, is raised by the layer's spreading pressure times its van der Waals footprint, and if it's volatile by at most its binding. Any attraction in DFT's layers is left out, unless single atoms gather into islands. A gas with a calculated vapour pressure counts as volatile above 1e-4 Pa, a sharp switch that can itself start or stop the growth. Only this cycle's own layers lend their curves, so another cycle on this face may crowd the same fragment differently. A molecule that may lie on top of the layer takes almost no room, so one that evaporates slowly can pile up past a layer. A metal complex's saddle is raised as its reactants are, and any other by the mean of its two sides. There are no hydrogen bonds between unlike species, so NH3 and H2O are hindered too much. In 5678 of our rev-vdW-DF2 calculations of a fragment or a saddle in a layer of another, made after this rule was chosen, the mean rise was 0.52 eV, and 0.80 eV by this rule, whose mean error was 0.50 eV (77% of the rises' mean size). 40% of those layers were of O, CO, Cl or F, and 75% on pure metals. A full layer can jam, since a step's products need their whole size in it, which can give a false lack of growth. Growth can be very sensitive to those sizes: making one residue 7% smaller cut one cycle's a hundredfold, and giving fragments that differ only in H their own sizes, in place of one, moved some onsets by over 200 K, in several functionals alike. The model also assumes that H crowds only H, that bare metal atoms crowd only each other, that a co-reactant's own O, N, halogen, Si, B, Al or Zn species crowd only each other (but for O beside a halide or oxide precursor), and that all the rest crowd each other. In DFT's layers those groups do crowd each other. The assumption stands in for a real layer's defects and for reactions on top of it, so the groups' amounts can add up to more than a real face holds. One further run has a single group."}, "checks_against_measurements": ["This model missed our pass mark against published processes (70% of each outcome right, and temperatures within 50 K, better than guessing their median and 75% in order). So did an earlier version, whose cases guided its changes. It ran at its own doses, on flat faces, and is fitted to no case, but wasn't built blind to any. Growth counted, self-limited or not, at any temperature that the paper tried, unless one foreign solid stayed favoured. The figures are rev-vdW-DF2's. Its new cases are too few for a pass. Of 6 processes that grew the metal, it grew it in 3, but all of those are just old cases with one more dose. In 6 that grew an oxide or a nitride, it grew no metal, but nothing else either. For 7 precursors, its temperatures of decomposition were a mean 219 K from the published ones (42% of the absolute temperature; +162 K with its sign), or 120 K (23%; +40 K) if their carbon can become graphite, against 85 K for guessing their median. Many of the published ones are only upper bounds, and one is disputed. On the old cases, which are no test of the changes, it grew the metal in 19 of the 24 that did (RPBE in 4, and rev-vdW-DF2 in 2 if every adsorbate crowds every other), and wrongly in 3 of the 11 that didn't. It was off by 78 K (16%; +58 K) in 18 lowest reported temperatures of growth, against 47 K for guessing, and by 267 K (50%; +255 K) in 8 of decomposition, or 126 K (24%; +37 K) with graphite, against 86 K. Temperatures outside 50 to 650 °C count as those ends, and without graphite 9 of the 15 precursors didn't decompose below 650 °C. Most of the processes that grew the metal burn the ligands of Ru, Rh or Ir, and none confirms the model's growth from a chloride, or of a silicide or an aluminide.", "Against the tabulated enthalpies of 26 whole reactions of 12 precursors (halides, carbonyls and RuO₄), for each molecule of precursor, the mean absolute error was 1.57 eV (47% of the mean size) in rev-vdW-DF2, 1.59 (47%) in r²SCAN+rVV10, 1.94 (57%) in optB88-vdW and 1.76 (52%) in RPBE. Every one was too far uphill in every method, so the methods' spread doesn't show this error. VASP repeated three of them in all but RPBE, and was a further 0.05 to 0.36 eV uphill (2% to 13% of the error). In rev-vdW-DF2, 93 differences between them of over 0.3 eV (5.1 on average) were 15% off, and 95% had the right sign. So rev-vdW-DF2 missed our pass mark (0.5 eV and 15%). For 3 that burn two precursors' ligands, the mean absolute error was 5.53 eV (8.9% of the mean size) in rev-vdW-DF2, 4.46 (7.1%) in r²SCAN+rVV10, 5.67 (9.1%) in optB88-vdW and 4.88 (7.8%) in RPBE. So rev-vdW-DF2 missed our pass mark (the same).", "Against 15 barriers of small molecules on Ru, Rh, Ir and NiAl, derived from measurements (three are those of functionals that match molecular beams, one of them RPBE), the mean absolute error was 0.41 eV (46% of the mean size) in rev-vdW-DF2, 0.50 (55%) in r²SCAN+rVV10, 0.35 (39%) in optB88-vdW and 0.16 (18%) in RPBE. On average rev-vdW-DF2 put the 7 from the gas 0.56 eV (77%) too low, the 5 splittings on the surface 0.29 eV (31%) too low and the 3 recombinations 0.28 eV (22%) too high. In rev-vdW-DF2, 29 differences between them of over 0.2 eV (0.87 on average) were 58% off, and 86% had the right sign. So rev-vdW-DF2 missed our pass mark (0.2 eV and 25%, with differences under 50% off and 85% right in sign). RPBE met it. Trends between faces are barely tested. No measured case had a halogen, a precursor or a large ligand, or was on Mo or a silicide.", "Against 9 binding energies of H, O and small molecules on Ru, Rh and Ir, derived from measurements, the mean absolute error was 0.33 eV (29% of the mean size) in rev-vdW-DF2, 0.49 (43%) in r²SCAN+rVV10, 0.33 (29%) in optB88-vdW and 0.29 (25%) in RPBE. In rev-vdW-DF2, all of them were too strong. RPBE's error is mostly that of NH₃ and two alkanes, which it binds too weakly or not at all. In rev-vdW-DF2, 7 differences between them of over 0.2 eV (0.61 on average) were 25% off, and 100% had the right sign. So rev-vdW-DF2 missed our pass mark (0.2 eV and 25%, with differences under 50% off and 85% right in sign). Trends between faces are barely tested. No measured case had a halogen, a precursor or a large ligand, or was on Mo or a compound."], "this_network": {"fragments": 50, "steps": {"with a saddle": 88, "with no saddle on their lowest proposed path": 3, "with an estimated top": 3, "dropped, since a fragment of theirs falls apart by itself": 1, "left out for want of a value": 1}, "layers": 10, "left_out": ["CH3CH* + O* → CH3C* + OH*"]}, "how_steps_are_given": "Each functional's list is the reaction energy and the barrier (electronic, in eV), and log10 of the rate constant per second at 200, 300 and 400 °C. All are for the bare face, and count from reactants that lie apart, so crowding changes them. A rate is the constant times each reactant's coverage, and a landing's is for one site at its dose's pressure. The bonds and the prefactor are rev-vdW-DF2's, and the prefactor goes with the electronic barrier at 300 °C. The lists of fastest steps rank only scissions, chosen transfers and desorption, and not additions or most other reverse steps, which may be faster.", "cycle": {"simulation": "rev-vdW-DF2's at 75 °C", "outcome": "self-limited growth", "its last cycle's balance for each Ir atom, to two figures, without traces but with side reactions, which an endless supply of gas can make huge": "IrH(CO)4(g) + 20000 O3(g) → Ir(s) + 3.9 CO2(g) + 0.078 CO(g) + 0.43 H2(g) + 30000 O2(g) + 0.067 H2O(g)", "route": "One closed route along that cycle's net flows, for one unit of Ir. Others run beside it, so its net reaction needn't be the balance.", "net": {"reaction": "IrH(CO)4(g) + 4 O3(g) → Ir(s) + 4 CO2(g) + 1/2 H2(g) + 4 O2(g)", "electronic energy, and free energy at 200, 300 and 400 °C with each gas at 1 bar, in eV": {"rev-vdW-DF2": [-15.43, -17.26, -17.66, -18.05], "r²SCAN+rVV10": [-17.35, -19.17, -19.57, -19.96], "optB88-vdW": [-15.54, -17.36, -17.76, -18.16], "RPBE": [-15.56, -17.39, -17.79, -18.18]}, "agreement": "The functionals agree on the sign at 300 °C, where they differ by up to 1.91 eV, or 10% of its mean size.", "by_other_methods": {"about": "Enthalpy at 298 K, partly from measurement. The gases and the solid's free atoms are in each method, in Gaussians, with rev-vdW-DF2's vibrations. The atoms condense by their elements' measured enthalpies of sublimation (CRC Handbook, 2000), and a compound forms from its elements in rev-vdW-DF2. It has no spin–orbit coupling, whose lowering of a heavy atom would put deposition further downhill. No rate or simulation uses it. Against the tabulated enthalpies of 12 reductions of gaseous halides and oxides by H₂, the mean absolute error was 0.46 eV (20% of the mean size) in ωB97M-V, 0.55 (23%) in ωB97M(2) and 0.35 (15%) in CCSD(T). So ωB97M-V missed our pass mark (0.5 eV and 15%). On the 26 reactions by which the slabs' methods were checked, the mean absolute error was 0.72 eV (21% of the mean size) in ωB97M-V, 0.85 (25%) in ωB97M(2) and 0.32 (9.4%) in CCSD(T). On the 3 that burn ligands, the mean absolute error was 1.68 eV (2.7% of the mean size) in ωB97M-V, 1.68 (2.7%) in ωB97M(2) and 0.32 (2.1%) in CCSD(T) (on the 1 that gave a value). No scored case had Rh or Ir.", "enthalpy_at_25_°C_eV": {"CCSD(T)": -16.12, "ωB97M-V": -17.62, "ωB97M(2)": -16.75}}}, "doses": [{"dose": "IrH(CO)4", "sum": "IrH(CO)4(g) + 4 O* → Ir(s) + 4 CO2(g) + 1/2 H2(g)", "steps": [{"step": "IrH(CO)4(g) → IrH(CO)2* + 2 CO*", "note": "No minimum was found for IrH(CO)4*, whose pieces stand for it.", "rev-vdW-DF2": [-4.91, 0.0, 3.7, 3.6, 3.6], "r²SCAN+rVV10": [-5.63, 0.0, 3.7, 3.6, 3.6], "optB88-vdW": [-4.89, 0.0, 3.7, 3.6, 3.6], "RPBE": [-3.58, 0.0, 3.7, 3.6, 3.6]}, {"step": "IrH(CO)2* → Ir(CO)2* + H*", "rev-vdW-DF2": [0.05, 0.18, 10.9, 11.2, 11.4], "r²SCAN+rVV10": [0.06, 0.18, 10.9, 11.1, 11.4], "optB88-vdW": [0.02, 0.2, 10.7, 11.0, 11.2], "RPBE": [0.03, 0.31, 9.5, 10.0, 10.4], "bonds_at_the_saddle": "Ir–H 2.36 Å", "log10_prefactor": 12.8}, {"step": "Ir(CO)2* → Ir(CO)* + CO*", "rev-vdW-DF2": [-0.04, 0.29, 9.3, 9.8, 10.2], "r²SCAN+rVV10": [-0.11, 0.22, 10.0, 10.4, 10.7], "optB88-vdW": [-0.03, 0.3, 9.2, 9.7, 10.1], "RPBE": [0.04, 0.43, 7.8, 8.6, 9.2], "bonds_at_the_saddle": "Ir–C 2.98 Å", "log10_prefactor": 12.4}, {"step": "Ir(CO)* → Ir* + CO*", "rev-vdW-DF2": [0.11, 0.48, 7.4, 8.2, 8.8], "r²SCAN+rVV10": [0.08, 0.45, 7.6, 8.4, 9.0], "optB88-vdW": [0.12, 0.52, 6.9, 7.9, 8.5], "RPBE": [0.26, 0.73, 4.7, 6.0, 7.0], "bonds_at_the_saddle": "Ir–C 2.27 Å", "log10_prefactor": 12.4}, {"step": "CO* + O* → CO2*", "times": "4", "rev-vdW-DF2": [0.8, 1.28, -0.9, 1.5, 3.2], "r²SCAN+rVV10": [0.99, 1.42, -2.3, 0.4, 2.2], "optB88-vdW": [0.75, 1.3, -1.0, 1.4, 3.0], "RPBE": [0.36, 1.35, -1.5, 1.0, 2.7], "bonds_at_the_saddle": "O–C 1.76 Å", "log10_prefactor": 12.8}, {"step": "CO2* → CO2(g)", "times": "4", "rev-vdW-DF2": [0.17, 0.17, 12.3, 12.5, 12.6], "r²SCAN+rVV10": [0.26, 0.26, 11.4, 11.7, 11.9], "optB88-vdW": [0.22, 0.22, 11.8, 12.0, 12.2], "RPBE": [-0.1, 0.0, 13.0, 13.1, 13.1], "log10_prefactor": 14.0}, {"step": "2 H* → H2*", "times": "1/2", "rev-vdW-DF2": [0.96, 1.01, 4.0, 6.0, 7.3], "r²SCAN+rVV10": [1.18, 1.19, 2.2, 4.4, 6.0], "optB88-vdW": [0.88, 0.95, 4.7, 6.5, 7.8], "RPBE": [0.77, 0.93, 4.9, 6.7, 7.9], "bonds_at_the_saddle": "H–H 0.76 Å", "log10_prefactor": 14.9}, {"step": "H2* → H2(g)", "times": "1/2", "rev-vdW-DF2": [0.05, 0.05, 11.1, 11.0, 11.0], "r²SCAN+rVV10": [0.06, 0.06, 11.0, 10.9, 10.9], "optB88-vdW": [0.06, 0.06, 11.0, 10.9, 10.9], "RPBE": [-0.02, 0.0, 11.8, 11.6, 11.5], "log10_prefactor": 11.4}, {"step": "Ir* → Ir(s)", "reaction_energy_eV": {"rev-vdW-DF2": -1.83, "r²SCAN+rVV10": -1.93, "optB88-vdW": -1.73, "RPBE": -1.72}}]}, {"dose": "O3", "sum": "4 O3(g) → 4 O2(g) + 4 O*", "steps": [{"step": "O3(g) → O3*", "times": "4", "rev-vdW-DF2": [-2.67, 0.0, 5.1, 5.0, 5.0], "r²SCAN+rVV10": [-3.07, 0.0, 5.1, 5.0, 5.0], "optB88-vdW": [-2.73, 0.0, 5.1, 5.0, 5.0], "RPBE": [-1.75, 0.0, 5.1, 5.0, 5.0]}, {"step": "O3* → O2* + O*, with no saddle by assumption", "times": "4", "note": "Many starts of O3* fell apart as they relaxed on the learned potential PET-MAD, so the simulation lets it split and rejoin with no saddle, beside any path that has one. DFT didn't test that.", "reaction_energy_eV": {"rev-vdW-DF2": -2.21, "r²SCAN+rVV10": -2.34, "optB88-vdW": -2.23, "RPBE": -2.12}}, {"step": "O2* → O2(g)", "times": "4", "rev-vdW-DF2": [1.59, 1.59, 0.3, 3.2, 5.1], "r²SCAN+rVV10": [1.55, 1.55, 0.8, 3.6, 5.5], "optB88-vdW": [1.61, 1.61, 0.2, 3.0, 5.0], "RPBE": [0.87, 0.87, 8.0, 9.5, 10.5], "log10_prefactor": 17.2}]}]}, "competing_reactions": {"fastest_steps_of_each_reactant_and_ligand": {"O3*": [{"step": "O3* → O2* + O*", "note": "Its lowest proposed path had no saddle. Any further barrier is the height of a pose on that path over the lowest one.", "rev-vdW-DF2": [-2.21, 0.0, 12.6, 12.5, 12.5], "r²SCAN+rVV10": [-2.34, 0.0, 12.9, 12.9, 12.8], "optB88-vdW": [-2.23, 0.0, 12.8, 12.8, 12.7], "RPBE": [-2.12, 0.04, 12.0, 12.1, 12.1], "log10_prefactor": 12.5}, {"step": "O3* → O3(g)", "rev-vdW-DF2": [2.67, 2.67, -11.4, -6.6, -3.2], "r²SCAN+rVV10": [3.07, 3.07, -15.6, -10.0, -6.2], "optB88-vdW": [2.73, 2.73, -12.0, -7.1, -3.6], "RPBE": [1.75, 1.75, -1.5, 1.6, 3.7], "log10_prefactor": 16.9}], "CO*": [{"step": "CO* → CO(g)", "rev-vdW-DF2": [2.18, 2.18, -6.5, -2.7, 0.0], "r²SCAN+rVV10": [2.43, 2.43, -9.2, -4.8, -1.8], "optB88-vdW": [2.13, 2.13, -6.0, -2.3, 0.4], "RPBE": [1.8, 1.8, -2.5, 0.7, 2.9], "log10_prefactor": 16.5}, {"step": "CO* → C* + O*", "rev-vdW-DF2": [1.25, 3.12, -20.5, -14.8, -10.8], "r²SCAN+rVV10": [1.18, 3.24, -21.8, -15.9, -11.8], "optB88-vdW": [1.36, 3.23, -21.7, -15.8, -11.7], "RPBE": [1.66, 3.49, -24.5, -18.1, -13.6], "bonds_at_the_saddle": "C–O 1.82 Å", "log10_prefactor": 12.6}]}, "the_precursor_alone": {"about": "One dose and purge of the precursor on the clean face at 400 °C, in rev-vdW-DF2's simulation.", "gases_given_off_less_taken_up_per_nm2": {"CO(g)": 460000, "IrH(CO)4(g)": -120000, "H2(g)": 58000}, "left_on_each_nm2": {}, "one_of_its_routes": "IrH(CO)4(g) → Ir(s) + 4 CO(g) + 1/2 H2(g)", "steps": [{"step": "IrH(CO)4(g) → IrH(CO)2* + 2 CO*", "values": "as above"}, {"step": "IrH(CO)2* → Ir(CO)2* + H*", "values": "as above"}, {"step": "Ir(CO)2* → Ir(CO)* + CO*", "values": "as above"}, {"step": "Ir(CO)* → Ir* + CO*", "values": "as above"}, {"step": "CO* → CO(g)", "times": "4", "values": "as above"}, {"step": "2 H* → H2*", "times": "1/2", "values": "as above"}, {"step": "H2* → H2(g)", "times": "1/2", "values": "as above"}, {"step": "Ir* → Ir(s)", "values": "as above"}]}, "by_thermodynamics": {"about": "Each reactant's most favourable overall reaction by itself or with the film, whatever its rate, among the calculated solids and this network's gases, by rev-vdW-DF2's free energy at 300 °C.", "IrH(CO)4": {"reaction": "IrH(CO)4(g) → Ir(s) + 7/4 C(s) + 2 CO2(g) + 1/4 CH4(g)", "electronic energy, and free energy at 200, 300 and 400 °C with each gas at 1 bar, in eV": {"rev-vdW-DF2": [-2.73, -2.99, -3.06, -3.13], "r²SCAN+rVV10": [-2.81, -3.07, -3.14, -3.21], "optB88-vdW": [-2.6, -2.86, -2.94, -3.01], "RPBE": [-2.0, -2.26, -2.33, -2.4]}, "agreement": "The functionals agree on the sign at 300 °C, where they differ by up to 0.81 eV, or 28% of its mean size."}, "O3": {"reaction": "3/2 Ir(s) + O3(g) → 3/2 IrO2(s)", "electronic energy, and free energy at 200, 300 and 400 °C with each gas at 1 bar, in eV": {"rev-vdW-DF2": [-5.52, -4.38, -4.16, -3.93], "r²SCAN+rVV10": [-6.27, -5.12, -4.9, -4.68], "optB88-vdW": [-5.96, -4.81, -4.59, -4.37], "RPBE": [-4.19, -3.04, -2.82, -2.6]}, "agreement": "The functionals agree on the sign at 300 °C, where they differ by up to 2.08 eV, or 51% of its mean size."}}, "decomposition_in_the_gas": {"method": "Single points in Gaussian bases in our DFT code, on PBE0-D3(BJ) structures, for the single steps that a search with the learned potential OrbMol-v2 found likeliest. Saddles have transition-state theory's rates, and bonds that break without one a ceiling, from rejoining at every collision. The rates are for 10 Pa of the vapour in 100 Pa of N2, and are forward ones alone, so less is lost where the products rejoin. Surfaces, chains and routes of several steps aren't counted, and can be far faster. Against 5 measured rates of silanes' and aluminium alkyls' eliminations at high pressure, the rates were off by a mean factor of 18.1 in ωB97M-V, 19.8 in PBE0-D3(BJ) and 86.0 in r²SCAN-D4. As free-energy barriers, in ωB97M-V, 8 differences between them of over 0.2 eV (0.68 on average) were 29% off, and 100% had the right sign. So ωB97M-V missed our pass mark (tenfold, with differences under 50% off and 85% right in sign). No transition metal's rate was checked, nor the slowing at low pressure. These rates aren't in the simulation.", "IrH(CO)4": {"fastest_at_400_°C": "IrH(CO)4 → IrH(CO)3 + CO", "log10 of a ceiling on the calculated channels' forward rate per second at 200, 300 and 400 °C": {"ωB97M-V": [4.3, 5.4, 6.0], "PBE0-D3(BJ)": [3.1, 4.5, 5.4], "r²SCAN-D4": [2.6, 4.2, 5.2], "ωB97M(2)": [3.8, 5.0, 5.8], "CCSD(T)": [4.7, 5.6, 6.1]}}, "O3": {"fastest_at_400_°C": "O3 → O2 + O", "log10 of a ceiling on the calculated channels' forward rate per second at 200, 300 and 400 °C": {"ωB97M-V": [0.5, 1.8, 2.7], "PBE0-D3(BJ)": [0.5, 1.8, 2.7], "r²SCAN-D4": [-1.4, 0.2, 1.4], "ωB97M(2)": [0.3, 1.6, 2.5], "CCSD(T)": [-1.6, 0.1, 1.3]}}}}, "simulated_growth": {"about": "Simulated every 25 °C. Growth is the metal's atoms a nm² in the last cycle, and counts from 0.15. It's unlimited, as in chemical vapour deposition, if it's over 30 or if a dose of the precursor by itself still deposits over a quarter as much after 200 to 1,900 s of it, on the shared steps, which lack any traps or routes that this cycle's add. That deposit may then still be changing, by tenfold or more. What one reactant deposits otherwise is named at about that share, and etching is a net loss of the metal. Such rates assume an endless supply of gas. Self-limited growth needn't be saturated, since the cycle may clear the residues that stop a reactant by itself. A window is where growth is self-limited, the metal's share of the deposit is within 9 at.% of the film's, the precursor doesn't go on depositing with its residues, and no foreign solid is named. One is named only if it's favoured at the end of every dose (in unlimited growth, of the precursor's), among the elements and the incomplete set of compounds, nearly all binary, that were calculated. The face also has to hold over one atom a nm² of each of its foreign elements, even if only in whole ligands, so a solid may be favoured within a window too. Of several, the one that gains most for each of its atoms is named, though another may be more stable. Where the cycles swing, and no solid passes that test in all of them, one that passes it in over half of them is named. All four functionals put every checked deposition from a halide, a carbonyl or RuO4 too far uphill, by about half of its enthalpy's mean size, so a lack of growth, or etching, may be false even where they agree.", "doubt": "The precursor's carbon has no sink in the model's main runs, so any that stays shuts the face, and limits the growth by assumption. A lack of deposition by the precursor alone, or a window's upper end, is therefore no sign that it's stable. In the other limit, if its carbon can also become graphite with no barrier, which may be too easy, the precursor alone first goes on depositing at 75 °C in rev-vdW-DF2. Only bare C atoms and chains become graphite, so any other fragments can jam the face, and delay that by over 100 K. IrO2 or IrO3 leaves as fast as its vapour pressure in the model allows at 325 to 350 and 425 to 650 °C in rev-vdW-DF2; 500 to 650 °C in r²SCAN+rVV10; 325 to 650 °C in optB88-vdW. That rate is an upper bound, and the pressure can be several powers of ten off, so any etching, onset or end of growth there is unsure. Up to 400 °C the film is etched as IrO3 in only some functionals (150 to 400 °C in RPBE), so that may be their error. At 150 °C that gas's vapour pressure is about 1e-13 Pa in rev-vdW-DF2, 1e-20 Pa in r²SCAN+rVV10, 1e-14 Pa in optB88-vdW and 1e4 Pa in RPBE. Near or below the simulated amounts of O*, DFT's layers rebuild the face or react, so their saturation is unsure, and a real face may go on reacting.", "rev-vdW-DF2": {"outcomes": {"50 to 75 °C": "self-limited growth", "100 to 650 °C": "unlimited growth"}, "°C": [100, 150, 200, 250, 300, 350, 400], "Ir in a cycle": [7.4, 91, 1800, 20000, 120000, 120000, 120000], "Ir from the precursor alone, with no sink for its carbon": [3.6, 88, 1800, 20000, 120000, 120000, 120000], "Ir from the precursor alone, if its residues can form solids, and its carbon graphite, with no barrier": [3.6, 88, 1800, 20000, 120000, 120000, 120000], "C left in broken ligands by its first dose": [0, 0, 0, 0, 0, 0, 0]}, "r²SCAN+rVV10": {"outcomes": {"50 to 75 °C": "self-limited growth", "100 to 650 °C": "unlimited growth"}, "°C": [100, 150, 200, 250, 300, 350, 400], "Ir in a cycle": [5.6, 18, 310, 4200, 34000, 120000, 120000], "Ir from the precursor alone, with no sink for its carbon": [1.9, 15, 310, 4200, 34000, 120000, 120000], "Ir from the precursor alone, if its residues can form solids, and its carbon graphite, with no barrier": [1.9, 15, 310, 4200, 34000, 120000, 120000], "C left in broken ligands by its first dose": [0, 0, 0, 0, 0, 0, 0]}, "optB88-vdW": {"outcomes": {"50 to 75 °C": "self-limited growth", "100 to 650 °C": "unlimited growth"}, "°C": [100, 150, 200, 250, 300, 350, 400], "Ir in a cycle": [9.2, 170, 3100, 32000, 130000, 120000, 120000], "Ir from the precursor alone, with no sink for its carbon": [6.0, 160, 3100, 32000, 130000, 120000, 120000], "Ir from the precursor alone, if its residues can form solids, and its carbon graphite, with no barrier": [6.0, 160, 3100, 32000, 130000, 120000, 120000], "C left in broken ligands by its first dose": [0, 0, 0, 0, 0, 0, 0]}, "RPBE": {"outcomes": {"50 to 75 °C": "self-limited growth", "100 to 125 °C": "unlimited growth", "150 to 650 °C": "etching"}, "°C": [100, 150, 200, 250, 300, 350, 400], "Ir in a cycle": [4.9, -6200000, -5800000, -5500000, -5200000, -5000000, -4800000], "Ir from the precursor alone, with no sink for its carbon": [3.5, 110, 2100, 23000, 120000, 120000, 120000], "Ir from the precursor alone, if its residues can form solids, and its carbon graphite, with no barrier": [3.5, 110, 2100, 23000, 120000, 120000, 120000], "C left in broken ligands by its first dose": [0, 0, 0, 0, 0, 0, 0]}, "rev-vdW-DF2, if every adsorbate crowds every other": {"50 to 75 °C": "self-limited growth", "100 to 250 °C": "no growth of Ir, with solid IrO2 favoured", "275 to 650 °C": "unlimited growth"}}, "one_simulated_cycle": {"about": "Cycle 3 of rev-vdW-DF2's simulation at 75 °C, on each nm². Only the largest amounts are given.", "doses": [{"dose": "IrH(CO)4", "gases_given_off_less_taken_up": {"CO2(g)": 12, "IrH(CO)4(g)": -5.5, "H2(g)": 2.4, "CO(g)": 0.43, "H2O(g)": 0.02}, "left_after_its_purge": {"CO*": 4.8, "O*": 3.0, "Ir(CO)3*": 1.4, "H*": 0.69, "Ir(CO)2*": 0.067}}, {"dose": "O3", "gases_given_off_less_taken_up": {"O2(g)": 160000, "O3(g)": -110000, "CO2(g)": 9.1, "H2O(g)": 0.35}, "left_after_its_purge": {"O*": 16}}]}, "simulated_window_up_to_400_°C": {"rev-vdW-DF2": "50 to 75 °C", "r²SCAN+rVV10": "50 to 75 °C", "optB88-vdW": "50 to 75 °C", "RPBE": "50 to 75 °C", "agreement": "All have one, and share 50 to 75 °C.", "rev-vdW-DF2, if every adsorbate crowds every other": "50 to 75 °C", "rev-vdW-DF2, if the steps whose tops weren't found have no barrier": "50 to 75 °C", "what the precursor's own deposition leaves of each window if its carbon can also become graphite with no barrier": {"rev-vdW-DF2": "50 to 75 °C", "r²SCAN+rVV10": "50 to 75 °C", "optB88-vdW": "50 to 75 °C", "RPBE": "50 to 75 °C"}, "solids_within_a_cycle": "At 75 °C rev-vdW-DF2 favours solid IrO2 after O3, by 1.26 eV an atom. The model keeps such atoms on top, for another dose to remove, so a real film may be less pure, or that solid."}}